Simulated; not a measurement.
{"formula": "Rb2HgO", "space_group": "Cm", "property": "effective masses", "method": {"name": "r²SCAN+rVV10 without spin–orbit coupling or phonons, as the bare bands' conductivity masses, averaged over each edge's carriers at 300 K", "program": "The DFT code and BoltzTraP2 26.3.1", "known_error": "In our tests against HSE06 with spin–orbit coupling, r²SCAN's mean masses were 8% off for the electrons of 12 semiconductors and 13% off for the holes of nine, which were mostly too light."}, "notes": ["A carrier's mass is the harmonic mean over directions.", "The distance to the next band is the least at one k-point, among the states within 0.1 eV of the edge.", "Coordinates of k are in the reciprocal axes of the conventional cell.", "The remaining notes are on the crystal's structure and ground state.", "Without spin–orbit coupling, a narrow gap in r²SCAN+rVV10 of a compound of Sb, Te, Hg or Tl can be too wide as well as too narrow."], "values": {"electron_mass_mₑ": 1.0, "electron_masses_by_direction_mₑ": {"along a": 0.46, "along b": 1.3, "normal to the ab plane": 16}, "electron_density_of_states_mass_mₑ": 2.2, "effective_density_of_conduction_states_at_300_K_per_cm3": 8e+19, "conduction_bottom_at": "zone-boundary point k = (1, 0, 0)", "distance_to_the_next_conduction_band_eV": 2.26, "hole_mass_mₑ": 1.9, "hole_masses_by_direction_mₑ": {"along b": 0.96, "along c": 2.0, "normal to the bc plane": 16}, "hole_density_of_states_mass_mₑ": 4.5, "effective_density_of_valence_states_at_300_K_per_cm3": 2.4e+20, "valence_top_at": "near k = (0.09, 0.55, −0.5)", "distance_to_the_next_valence_band_eV": 0.62}, "structure": {"cell": {"a": 9.682, "b": 3.952, "c": 6.766, "beta": 104.75}, "sites": [["Rb", "2a", 0, 0, 0], ["Rb", "2a", 0.3129, 0, 0.3317], ["Hg", "2a", 0.6507, 0, 0.6277], ["O", "2a", 0.6019, 0, 0.2837]], "relaxed_in": "r²SCAN+rVV10", "starting_structure": "a calculated one from the Alexandria database"}, "ground_state": {"method": "r²SCAN+rVV10", "program": "dft", "energy_above_hull_meV_per_atom": 75, "magnetic_order": "none"}, "run_times": {"this_property": ["r²SCAN+rVV10 single point with band energies, 4 runs (4 atoms, 72 k-points): from 8 s (bands at 1 k-point) to 25 s (bands at 260 k-points) on 4 vCPUs (Intel Xeon), summing to 70 s.", "r²SCAN+rVV10 single point with band energies, 2 runs (4 atoms, 72 k-points, bands at 320 k-points): 10 to 15 s each on 16 vCPUs (Intel Xeon).", "BoltzTraP2, band interpolation and Boltzmann transport (4 atoms, 2 bands, 643 irreducible k-points): 11 s on 4 vCPUs (AMD EPYC).", "Together these used 12 vCPU-minutes."]}}